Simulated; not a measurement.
{"formula": "Ra2CuScO4", "space_group": "P4/mmm", "property": "orbital make-up of the electronic states", "method": {"name": "r²SCAN, with Löwdin's projections of the states", "program": "our DFT code", "known_error": "In our tests on 61 crystals, our DFT code and VASP agreed within 0.05 eV on a centre and 1 point on a share nine times in ten, but another choice of orbitals often changes a share by 10 to 60% of itself, and typically moves a centre by 0.1 eV, or by 0.3 for an early metal's d and 0.7 for a metal's p."}, "notes": ["Our DFT code projects the states on free atoms' orbitals, made orthogonal by Löwdin's method, and our own script averages over energy, so counts and shares are approximate.", "A shell's centre is the mean energy of the middle 80% of its filled states, over all its element's atoms, and its marks are the means around their 10% and 90% points. Its count includes its share of the bonds, so a formally empty shell has one too.", "What a shell has below the lowest energy that is counted, as in the 2s bands of N, O and F, is left out, so its count can be short.", "Energies are from the valence-band top, and states are counted down to −12 eV. A shell may have gaps between its marks, so its centre is a mean and needn't be a level. Weight in a distant band can pull a mark far out, and the centre too.", "The shares of the highest filled and the lowest empty state are means over any states that are degenerate with them. Those within 0.3 eV can differ, since a flatter band nearby can outweigh that state.", "The rest of the states lies in shells that aren't named, such as most elements' outer s, or in no orbital, as between the atoms. Most metals' empty p shells aren't projected on, so their neighbours' counts and shares take in part of that weight.", "The empty d shell of Ra is projected on for the shares, and not for the counts.", "The d shells of Ra and Sc are wide enough to take in part of the neighbours' states, so their weight in the filled states can be too high.", "The values leave out spin–orbit coupling.", "The remaining notes are on the crystal's structure and ground state.", "Nearly all the compounds of Ra from which the hull is built are copies of like elements' compounds, so a missing competing phase is likelier than usual.", "r²SCAN puts Cu's and Ag's filled d levels too high, so such a compound's gap is typically 0.8 to 1.5 eV too narrow, and can close."], "structure": {"cell": {"a": 4.202, "c": 7.979}, "sites": [["Ra", "2g", 0, 0, 0.2608], ["Cu", "1c", 0.5, 0.5, 0], ["Sc", "1d", 0.5, 0.5, 0.5], ["O", "2e", 0, 0.5, 0.5], ["O", "2h", 0.5, 0.5, 0.2245]], "relaxed_in": "r²SCAN", "starting_structure": "a calculated one, made by putting other elements into a structure from the Materials Project or the Crystallography Open Database, with its cell estimated from like compounds, by learned potentials and a fit to DFT's volumes"}, "values": {"filled_shells": {"Cu 3d": {"electrons_per_atom": 9.5, "centre_eV": -1.73, "lower_mark_eV": -3.5, "upper_mark_eV": -0.2}, "Sc 3d": {"electrons_per_atom": 1.3, "centre_eV": -2.71, "lower_mark_eV": -5.4, "upper_mark_eV": -1.5}, "O 2p": {"electrons_per_atom": 5.2, "centre_eV": -2.26, "lower_mark_eV": -4.0, "upper_mark_eV": -0.6}}, "shares_within_0.3_eV_of_the_valence_band_top_percent": {"O 2p": 52, "Cu 3d": 43, "Ra 6d": 2, "Sc 3d": 1, "the rest": 2}, "shares_within_0.3_eV_of_the_conduction_band_bottom_percent": {"Ra 6d": 49, "O 2p": 12, "Cu 3d": 4, "Sc 3d": 2, "the rest": 33}, "shares_of_the_highest_filled_state_percent": {"O 2p": 61, "Cu 3d": 36, "the rest": 3}, "shares_of_the_lowest_empty_state_percent": {"Ra 6d": 45, "O 2p": 18, "the rest": 37}}, "ground_state": {"method": "r²SCAN", "program": "our DFT code", "energy_above_hull_meV_per_atom": 0, "magnetic_order": "none"}, "run_times": {"this_property": ["Our DFT code, r²SCAN single point with density of states, 2 runs (8 atoms, 144 k-points, 1,183-point k-mesh for the density of states): 5 to 7 s each on 16 vCPUs (AMD EPYC).", "Of these, the runs added for the analysis of the shells (methods run: r²SCAN) used 80 vCPU-seconds.", "Of these, the runs added for the analysis of the band edges (methods run: r²SCAN) used 1.9 vCPU-minutes.", "A calculation may also rest on runs that weren't added for it."]}}